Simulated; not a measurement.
{"formula": "Ag2GaAlS4", "space_group": "I-4", "property": "point defect", "of": {"defect": "Si on Al's site"}, "method": {"name": "HSE06 supercell at one k-point, with the atoms held where r²SCAN left them after a search in PBEsol, and corrected for its size", "program": "VASP 6.6.1, with our DFT code for the band gap and the permittivities, and pydefect 0.10.1 for the correction", "known_error": "Twenty donors' levels were 0.13 eV from measured ones on average, but the eight deeper than 0.1 eV were 0.3 off and the worst 1.2."}, "notes": ["Charges from +1 to −1 were calculated, in a supercell of 48 atoms whose images lie 10.5 Å apart. There, at one mean-value k-point, away from Γ, VASP relaxed nine defect structures with PBEsol, and then, with r²SCAN, the best at each charge that the defect held. A relaxation stops, often at its first step in the second functional, once it is predicted to gain under 4 meV more in the first or 8 meV in the second, and that gain is counted. One that runs out of steps may have up to 50 meV left. The size correction (after Kumagai and Oba) uses a static permittivity of 8.2 to 8.3 by axis.", "Only the nearest neighbours are listed, so longer bonds may be left out.", "The remaining notes are on the crystal's structure and ground state.", "r²SCAN puts Cu's and Ag's filled d levels too high, so such a compound's gap is typically 0.6 to 1.1 eV too narrow, and can close."], "caution": "Some of these results are doubtful; see the notes after them.", "structure": {"cell": {"a": 5.745, "c": 10.36}, "sites": [["Ag", "2a", 0, 0, 0], ["Ag", "2c", 0, 0.5, 0.25], ["Ga", "2b", 0, 0, 0.5], ["Al", "2d", 0, 0.5, 0.75], ["S", "8g", 0.2078, 0.2514, 0.6262]], "relaxed_in": "r²SCAN", "starting_structure": "a calculated one from the Open Quantum Materials Database"}, "values": {"host_band_gap_eV": 2.71, "stable_charges": [1, 0], "transition_levels": [{"charges": "+1/0", "above_valence_band_eV": 2.66, "below_conduction_band_eV": 0.04, "kind": "shallow donor"}]}, "ground_state": {"method": "r²SCAN", "program": "our DFT code", "energy_above_hull_meV_per_atom": 1, "magnetic_order": "none"}, "notes_on_the_results": {"notes": ["VASP then ran HSE06 on four of the defect's structures and on the perfect cell, with the atoms held. Those are the states that were stable in r²SCAN or might become so, and the hybrid hasn't tested any other charge. The valence-band top is the perfect cell's highest level, moved by r²SCAN's step from its k-point to the true top, and the gap of 2.7 eV is HSE06's by our DFT code.", "As the Fermi level rises through the gap, the defect's charge goes from +1 to 0. (+1/0) is shallow: no deeper state of its electron was found, and a hydrogen-like model with a calculated band mass of 0.22 free-electron masses binds it by roughly 0.045 eV. No negative state was found to be stable in the gap (though the crossing (+1/−1) lies only 0.02 eV inside the conduction band).", "Counting from the valence-band top, the study from r²SCAN's energies, in the same gap, has (+1/0) at 2.59 eV; (0/−1) unsettled at 2.65 eV. That study's energy at a charge of 0 isn't plain r²SCAN's, whose self-interaction tends to spread a carrier. The trapped electron's energy is taken from its orbital, as calculated in the same structure without that carrier. Not all of that study's levels are settled.", "At a charge of +1, it has 4 S at 2.15 Å, where Al had 4 S at 2.26 Å.", "A shallow level's depth isn't the hybrid's own, since the model takes its mass and permittivity from the study in r²SCAN. HSE06 often makes so wide a gap too narrow, by a few tenths of an eV or, in the widest, by over 2 eV, so levels may lie further from one edge or both than is given, and one just inside the true gap may be missed."]}, "run_times": {"this_property": ["Our DFT code, r²SCAN single point (8 atoms, 4×4×4 k-mesh): 5 s on 4 vCPUs (Intel Xeon 6975P-C).", "Our DFT code, HSE06 single point with band energies (8 atoms, 4×4×4 k-mesh, bands at 2 k-points): 46 s on 16 vCPUs (AMD EPYC).", "Our DFT code, r²SCAN single point with band energies (8 atoms, 5×5×5 k-mesh, bands at 4 k-points): 10 s on 4 vCPUs (AMD EPYC).", "Our DFT code, r²SCAN DFPT Γ-point phonons, permittivity and Born charges with their ground state (8 atoms, 5×5×5 k-mesh, further k-points of its own for the field's response): 37 s on 16 vCPUs (AMD EPYC).", "pydefect, finite-size charge corrections, 16 runs: 2 to 3 s each on 4 vCPUs, summing to 36 s.", "Its runs, timed or not, include those on the perfect crystal, and the semilocal search for the defect's structures."]}}